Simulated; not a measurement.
{"formula": "Au3ScO6", "space_group": "P-1", "property": "point defect", "of": {"defect": "Au on Sc's site"}, "method": {"name": "HSE06 supercell at one k-point, with the atoms held where r²SCAN left them after a search in PBEsol, and corrected for its size", "program": "VASP 6.6.1, with our DFT code for the band gap and the permittivities, and pydefect 0.10.1 for the correction"}, "notes": ["Charges from +2 to −2 were calculated, in a supercell of 60 atoms whose images lie 9.6 Å apart. There, at one mean-value k-point, away from Γ, VASP relaxed 17 defect structures with PBEsol, and then, with r²SCAN, the best at each charge that the defect held. A relaxation stops, often at its first step in the second functional, once it is predicted to gain under 4 meV more in the first or 8 meV in the second, and that gain is counted. One that runs out of steps may have up to 50 meV left. The size correction (after Kumagai and Oba) uses a static permittivity of 9.4 to 12.9 by axis.", "Where Au has a partly filled d or f shell, its levels are less sure, since its structures and spins come from semilocal functionals, and a hybrid too can misplace such a shell.", "Each charge's spin was chosen at a k-point that splits degenerate levels, and in PBEsol unless another came close there, so a higher one may be the true one. An electron that might trap itself beside it wasn't sought. Only the nearest neighbours are listed, so longer bonds may be left out.", "The remaining notes are on the crystal's structure and ground state.", "In our tests on compounds of Rh, Ir, Pd, Pt or Au with oxygen or a halogen, the gap in r²SCAN was typically 30 to 50% narrower than HSE06's, which may itself be too wide."], "caution": "Some of these results are doubtful; see the notes after them.", "values": {"host_band_gap_eV": 2.54, "stable_charges": [1, 0, -1, -2], "transition_levels": [{"charges": "+1/0", "above_valence_band_eV": 0.71, "below_conduction_band_eV": 1.82}, {"charges": "0/-1", "above_valence_band_eV": 1.63, "below_conduction_band_eV": 0.91}, {"charges": "-1/-2", "above_valence_band_eV": 2.12, "below_conduction_band_eV": 0.42}]}, "structure": {"cell": {"a": 4.367, "b": 5.727, "c": 5.832, "alpha": 67.9, "beta": 87.1, "gamma": 90.82}, "sites": [["Au", "1a", 0, 0, 0], ["Au", "1e", 0.5, 0.5, 0], ["Au", "1f", 0.5, 0, 0.5], ["Sc", "1g", 0, 0.5, 0.5], ["O", "2i", 0.1793, 0.1435, 0.6517], ["O", "2i", 0.2393, 0.6884, 0.154], ["O", "2i", 0.3172, 0.6549, 0.6745]], "relaxed_in": "r²SCAN", "starting_structure": "a guess, made by putting other elements into another crystal's structure, and relaxing or resizing it with learned potentials"}, "ground_state": {"method": "r²SCAN", "program": "our DFT code", "energy_above_hull_meV_per_atom": 0, "magnetic_order": "none"}, "notes_on_the_results": {"notes": ["VASP then ran HSE06 on four of the defect's structures and on the perfect cell, with the atoms held. Those are the states that were stable in r²SCAN or might become so, with any other spin that lay lowest in PBEsol but that neither of the two could hold, and the hybrid hasn't tested any other charge. The valence-band top is the perfect cell's highest level, moved by r²SCAN's step from its k-point to the true top, and the gap of 2.5 eV is HSE06's by our DFT code. These values leave out spin–orbit coupling, which narrows the ground state's gap by 0.02 eV.", "As the Fermi level rises through the gap, the defect's charge goes from +1 to 0, then −1, then −2. (+1/0) lies 0.71 eV above the valence-band top and 1.82 eV below the conduction-band bottom. (0/−1) lies 1.63 eV above the valence-band top and 0.91 eV below the conduction-band bottom. (−1/−2) lies 2.12 eV above the valence-band top and 0.42 eV below the conduction-band bottom.", "Counting from the valence-band top, the study from r²SCAN's energies, in the same gap, has (+1/0) at 0.98 eV; (0/−1) at 1.56 eV; (−1/−2) at 1.88 eV.", "At a charge of 0, with two unpaired electrons and 46% of the atoms' spin on one Au, it has 6 O at 2.13 to 2.17 Å, where Sc had 6 O at 2.08 to 2.13 Å. At a charge of −1, with one unpaired electron and 50% of the atoms' spin on one Au, it has 6 O at 2.09 to 2.24 Å, where Sc had 6 O at 2.08 to 2.13 Å. At a charge of +1, with one unpaired electron and 74% of the atoms' spin on one Au and two O, it has 6 O at 2.06 to 2.23 Å, where Sc had 6 O at 2.08 to 2.13 Å. At a charge of −2, it has 6 O at 2.11 to 2.23 Å, where Sc had 6 O at 2.08 to 2.13 Å.", "At a charge of +1, HSE06 leaves a force of 0.8 eV/Å, net of any in the perfect cell, on an atom, so that state might gain up to some tenths of an eV by relaxing.", "In r²SCAN another spin lay about as low at a charge of 0. The hybrid may not have been run with that spin, so such a charge may be more stable than it seems here.", "HSE06 often makes so wide a gap too narrow, by a few tenths of an eV or, in the widest, by over 2 eV, so levels may lie further from one edge or both than is given, and one just inside the true gap may be missed."], "on_the_method": {"known_error": "This sort of defect wasn't checked systematically, but donors' levels deeper than 0.1 eV were 0.3 eV from measured ones on average, and anion vacancies' 0.5 eV."}}, "run_times": {"this_property": ["Our DFT code, r²SCAN single point (10 atoms, 72 k-points): 9 s on 4 vCPUs (AMD EPYC).", "Our DFT code, HSE06 single point with band energies (10 atoms, 120 k-points, bands at 4 k-points): 76 s on 16 vCPUs (AMD EPYC).", "Our DFT code, r²SCAN single point with band energies (10 atoms, 140 k-points, bands at 4 k-points): 14 s on 4 vCPUs (AMD EPYC).", "Our DFT code, r²SCAN DFPT Γ-point phonons, permittivity and Born charges with their ground state (10 atoms, 180 k-points, further k-points of its own for the field's response): 63 s on 16 vCPUs (AMD EPYC).", "pydefect, finite-size charge corrections, 20 runs: 2 to 3 s each on 4 vCPUs (AMD EPYC), summing to 41 s.", "Its runs, timed or not, include those on the perfect crystal, and the semilocal search for the defect's structures."]}}